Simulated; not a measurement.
{"formula": "SrZrV2O8", "space_group": "P-3m1", "property": "spin–orbit splittings at the band edges", "method": {"name": "r²SCAN with spin–orbit coupling", "program": "dft", "known_error": "In our tests on 11 semiconductors with no atom heavier than tellurium, r²SCAN's split-off energies were typically 5% under the measured ones (in Carrier and Wei, arXiv:cond-mat/0403409), while its gaps are usually too narrow, and its spin splittings have had only one test against measurement (Sakano et al., arXiv:1205.3005)."}, "notes": ["The bands, and so the gap, were made self-consistent with spin–orbit coupling, with no atom moved.", "The crystal has an inversion, which with time reversal keeps every level twofold, so no band's spins are split.", "The remaining notes are on the crystal's structure and ground state.", "In our tests on thirteen oxides of pentavalent V, the gap in r²SCAN was from 13% narrower than the measured one to 30% wider, and more often wider."], "structure": {"cell": {"a": 5.61, "c": 6.902}, "sites": [["Sr", "1a", 0, 0, 0], ["Zr", "1b", 0, 0, 0.5], ["V", "2d", "1/3", "2/3", 0.2285], ["O", "2d", "1/3", "2/3", 0.9921], ["O", "6i", 0.1637, 0.8363, 0.3062]], "relaxed_in": "r²SCAN", "starting_structure": "a calculated one from the Alexandria database"}, "values": {"r²SCAN_gap_without_the_coupling_eV": 3.44, "r²SCAN_gap_with_the_coupling_eV": 3.42, "valence_top_at": "Γ", "conduction_bottom_at": "Γ", "valence_spin_splitting_meV": 0, "valence_spin_splitting_coefficient_α_eV_Å": 0, "conduction_spin_splitting_meV": 0, "conduction_spin_splitting_coefficient_α_eV_Å": 0}, "ground_state": {"method": "r²SCAN", "program": "dft", "energy_above_hull_meV_per_atom": 18, "magnetic_order": "none"}, "notes_on_the_results": {"notes": ["Without the coupling, neither edge is a threefold level that lies clear of the other bands, so no split-off energy is given."]}, "run_times": {"this_property": ["r²SCAN+SOC single point with band energies (12 atoms, 4×4×4 k-mesh, with a search for the band edges over many further k-points): 8 s on 16 vCPUs (AMD EPYC)."]}}